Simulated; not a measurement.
{"formula": "Nb7B6C3", "space_group": "Cmmm", "property": "surface energy and work function", "of": {"face": "(0 1 0)", "terminations": ["NbC, with Nb at 2.12 Å beneath it as cut", "NbC, with NbC at 2.22 Å and Nb at 4.33 Å beneath it as cut"]}, "method": {"name": "r²SCAN on a slab", "program": "dft", "known_error": "In our r²SCAN tests, work functions were 0.2 eV too low on average and up to 0.7 (37 faces of 16 crystals), and five elements' mean surface energies within 21% of measurement; compounds' are untested."}, "notes": ["The surface stress is rough: in our test on one face of a metal, it went from 0.8 to 1.9 N/m with the mesh and the thickness.", "The slab's two sides differ, so its energy and stress are their means, and any pair of numbers is in the order of the terminations.", "The slab is bare and stoichiometric. A learned potential (PET-OMat) chose its cut and starting positions, from which r²SCAN relaxed it, with its middle held. A reconstruction may have been missed, and no other thickness was tried."], "values": {"mean_surface_energy_J_per_m2": 1.93, "work_function_eV": [3.87, 3.14], "mean_tensile_surface_stress_averaged_over_directions_N_per_m": 3.4, "outer_atoms_move_out_from_slab_middle_A": [{"Nb": -0.16, "C": 0.06}, {"Nb": -0.15, "C": -0.02}]}, "structure": {"cell": {"a": 3.136, "b": 33.155, "c": 3.246}, "sites": [["Nb", "2a", 0, 0, 0], ["Nb", "4i", 0, 0.1306, 0], ["Nb", "4i", 0, 0.2905, 0], ["Nb", "4j", 0, 0.4323, 0.5], ["B", "4j", 0, 0.1817, 0.5], ["B", "4j", 0, 0.2365, 0.5], ["B", "4j", 0, 0.3477, 0.5], ["C", "2c", 0.5, 0, 0.5], ["C", "4i", 0, 0.066, 0]], "relaxed_in": "r²SCAN", "starting_structure": "a measured one from the Crystallography Open Database", "slab": {"atoms": 16, "thickness_A": 16.6, "surface_cell": {"a": 3.14, "b": 3.25, "gamma": 90.0}}}, "ground_state": {"method": "r²SCAN", "program": "dft", "energy_above_hull_meV_per_atom": 0, "magnetic_order": "none"}, "notes_on_the_results": {"notes": ["The cut breaks 39.3 Nb–Nb (3.18 Å) and 19.6 Nb–C (2.19 to 2.24 Å) bonds per nm², for the two new faces together."]}, "run_times": {"this_property": ["The learned potential PET-OMat, first guess at the structure, which DFT may not use (16 atoms): 9 s on 4 vCPUs (AMD EPYC).", "The learned potential PET-OMat, screening and relaxations of candidate slabs, 4 runs: from 28 s (at most 112 atoms, 1 face) to 95 s (at most 112 atoms, 13 faces) on 16 vCPUs (Intel Xeon), summing to 3.8 min.", "r²SCAN relaxation in a fixed cell, 4 runs (cell with vacuum): from 23 s (16 atoms, 144 k-points, 7 steps) to 3.2 min (64 atoms, 36 k-points, 7 steps) on 16 vCPUs (AMD EPYC), summing to 7.6 min.", "r²SCAN single point, 7 runs: from 19 s (16 atoms, 306 k-points, cell with vacuum) to 3.4 min (64 atoms, 72 k-points, cell with vacuum) on 16 vCPUs (AMD EPYC), summing to 10 min.", "Together these used 5.7 vCPU-hours.", "These runs were for 4 cuts of its faces together."]}}